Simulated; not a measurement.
{"formula": "ZnIn2Te3S", "space_group": "P1", "property": "lattice thermal conductivity", "of": {"temperature_K": 600}, "method": {"name": "the phonons' Boltzmann equation with three-phonon, four-phonon and isotope scattering, and wave-like tunnelling between branches, on forces from r²SCAN+rVV10", "program": "The DFT code, phono3py 4.13 and FourPhonon 1.3, with our own scripts for the force constants", "known_error": "In our test of r²SCAN near 300 K on 44 crystals that are bonded in three dimensions, it lay typically 13% above single crystals' measured values and 50% above polycrystals', and one in ten was off by a factor of 2."}, "notes": ["Te and S are ordered here on sites with like surroundings, over which a real sample may mix them at random. The conductivity is the ordered model's. Scattering by disorder is left out, so the disordered alloy's may be several times lower, above all where it mixes unlike masses.", "The conductivity is a mean over directions, for the perfect lattice as it is at 0 K, whether or not that survives to this temperature.", "The force constants were fitted to the forces in 296 randomly displaced supercells, with Born charges found by perturbation theory with r²SCAN.", "The strongest bonds set the cubic forces' share, which says little of a loosely held atom.", "The carriers' medians are weighted by the heat that each mode carries, and that of the free path needn't be the product of the other two. These medians follow whichever modes still carry the heat, so more scattering can raise them.", "Branches are counted from the lowest at each wavevector.", "The phonons' mesh has 1,521 wavevectors, and a listed mode's share of the heat is that of all its equivalent wavevectors together. The modes nearest Γ also stand for the longer waves that the mesh misses, so their shares, and those of the lowest frequencies, depend on the mesh. The four-phonon rates are sampled at random, so the lifetime and share of a mode that is scattered mostly that way can be far off.", "Tunnelling between branches is in the conductivity, and is left out of the shares of the heat and of the medians.", "An element's sites are numbered in the order in which the structure lists them.", "Wavevectors q are in the reciprocal axes of the conventional cell.", "The values leave out spin–orbit coupling.", "The remaining notes are on the crystal's structure and ground state.", "The gap in r²SCAN+rVV10 is typically 20 to 30% too narrow, by our tests.", "With spin–orbit coupling a gap in r²SCAN+rVV10 is usually too narrow, so it needn't be nearer the real one than the gap without."], "values": {"conductivity_W_per_m_K": 1.9, "conductivity_by_axis_W_per_m_K": {"a": 1.9, "b": 2.0, "c": 2.0}, "principal_conductivities_W_per_m_K": [1.5, 2.0, 2.2], "isotopically_pure_conductivity_W_per_m_K": 1.9, "conductivity_in_100_nm_grains_W_per_m_K": 1.3, "conductivity_by_axis_within_one_100_nm_grain_W_per_m_K": {"a": 1.3, "b": 1.3, "c": 1.4}, "frequency_below_which_heat_is_carried_in_100_nm_grains_cm-1": {"50%": 34, "90%": 60}, "percent_of_heat_by_the_lowest_three_branches_in_100_nm_grains": 81, "lattice_thermal_diffusivity_mm2_per_s": 1.5, "isochoric_heat_capacity_MJ_per_m3_K": 1.32, "heat_carriers": {"median_free_path_nm": 37, "median_speed_km_per_s": 1.7, "median_lifetime_ps": 19, "percent_of_heat_capacity_that_carries_half_the_heat": 1.1}, "frequency_below_which_heat_is_carried_cm-1": {"50%": 28, "90%": 53}, "percent_of_heat_by_frequency_cm-1": {"0 to 10": 5, "10 to 20": 23, "20 to 30": 25, "30 to 40": 21, "40 to 50": 13, "50 to 60": 6, "60 to 70": 3, "over 70": 4}, "percent_of_heat_by_branch": {"1": 31, "2": 29, "3": 27, "4": 4, "5": 3, "6": 1, "7 to 21": 5}, "modes_that_carry_the_most_heat": [{"branch": 3, "at": "q = (0, 1/13, 0)", "equivalent_wavevectors": 2, "frequency_cm-1": 15, "speed_km_per_s": 3.2, "lifetime_ps": 89, "percent_of_heat": 2.1}, {"branch": 3, "at": "q = (1/13, 0, 0)", "equivalent_wavevectors": 2, "frequency_cm-1": 15, "speed_km_per_s": 3.3, "lifetime_ps": 76, "percent_of_heat": 1.9}, {"branch": 1, "at": "q = (0, 1/13, 0)", "equivalent_wavevectors": 2, "frequency_cm-1": 8, "speed_km_per_s": 2.2, "lifetime_ps": 140, "percent_of_heat": 1.5}, {"branch": 3, "at": "q = (0, 0, 1/9)", "equivalent_wavevectors": 2, "frequency_cm-1": 18, "speed_km_per_s": 3.1, "lifetime_ps": 59, "percent_of_heat": 1.4}, {"branch": 1, "at": "q = (1/13, 0, 0)", "equivalent_wavevectors": 2, "frequency_cm-1": 7, "speed_km_per_s": 2.0, "lifetime_ps": 130, "percent_of_heat": 1.2}, {"branch": 3, "at": "q = (1/13, 0, 1/9)", "equivalent_wavevectors": 2, "frequency_cm-1": 21, "speed_km_per_s": 3.4, "lifetime_ps": 36, "percent_of_heat": 1.1}, {"branch": 3, "at": "q = (1/13, 1/13, 1/9)", "equivalent_wavevectors": 2, "frequency_cm-1": 22, "speed_km_per_s": 3.5, "lifetime_ps": 32, "percent_of_heat": 1.0}, {"branch": 2, "at": "q = (0, 1/13, 0)", "equivalent_wavevectors": 2, "frequency_cm-1": 11, "speed_km_per_s": 2.2, "lifetime_ps": 86, "percent_of_heat": 0.9}], "heat_capacity_weighted_anharmonic_linewidth_percent_of_frequency": 3.8, "cubic_forces_at_classical_thermal_displacements_percent_of_harmonic": 29, "four_phonon_percent_of_heat_carrying_phonons_scattering": 20, "tunnelling_percent_of_conductivity": 4}, "structure": {"cell": {"a": 5.999, "b": 6.02, "c": 7.331, "alpha": 65.91, "beta": 65.92, "gamma": 89.04}, "sites": [["Zn", "1a", 0, 0, 0], ["In", "1a", 0.5282, 0.4681, 0.0057], ["In", "1a", 0.7731, 0.2366, 0.5255], ["Te", "1a", 0.1465, 0.055, 0.2764], ["Te", "1a", 0.3651, 0.8526, 0.7408], ["Te", "1a", 0.611, 0.6349, 0.2794], ["S", "1a", 0.9005, 0.3481, 0.7685]], "relaxed_in": "r²SCAN+rVV10", "starting_structure": "a calculated one from the Open Quantum Materials Database"}, "ground_state": {"method": "r²SCAN+rVV10", "program": "dft", "energy_above_hull_meV_per_atom": 42, "magnetic_order": "none"}, "notes_on_the_results": {"notes": ["The direction of the lowest principal value lies 38° from the normal to b and c.", "The conductivity would be 28% higher without four-phonon scattering, and unchanged in the relaxation-time approximation.", "Our own correction for the longest sound waves, which phono3py's mesh samples poorly, gives 10% of the conductivity.", "The grains' walls are taken to scatter every phonon. The conductivity in grains includes 0.08 W/(m K) of tunnelling, which was calculated again with the walls' scattering added to the modes' widths. The values by axis within one grain include tunnelling.", "Tunnelling isn't calculated again for the mean values without four-phonon scattering and with one isotope of each element, but is held at 0.08 W/(m K).", "By the fitted force constants, the lowest optical mode at Γ is 55 cm⁻¹, with 50% of its kinetic energy on Te (18% on Te3 and 16% on Te2), 36% on In (24% on In1 and 12% on In2) and 10% on Zn; and the lowest mode of the waves that double the cell, at q = (1/2, 1/2, 1/2), is 27 cm⁻¹, with 55% of its kinetic energy on Te (23% on Te1 and 23% on Te3) and 38% on In (25% on In2 and 13% on In1). Under 40 cm⁻¹ the fit can be off by tens of cm⁻¹, and can hide a weak instability. A mode can be low because its atoms are heavy, so these shares needn't show which atom is held most loosely.", "A separate calculation of its harmonic spectrum, by frozen waves, found no imaginary mode at its own wavevectors."]}, "run_times": {"this_property": ["Drawing of randomly displaced supercells: 2 s on 4 vCPUs (AMD EPYC).", "r²SCAN+rVV10 single point, 214 runs: from 5 s to 23 s (both of those: 28 atoms, 9 k-points) on 16 vCPUs, summing to 37 min.", "r²SCAN+rVV10 single point, 86 runs (21 atoms): from 17 s (9 k-points) to 27 s (12 k-points) on 4 vCPUs, summing to 32 min.", "r²SCAN DFPT permittivity and Born charges with their ground state (7 atoms, 150 k-points, 448-point k-mesh for the density and further k-points of its own for the field's response): 2.1 min on 16 vCPUs (AMD EPYC).", "phono3py and FourPhonon, phonon Boltzmann transport with three-phonon scattering and randomly sampled four-phonon processes, after a fit of force constants to given forces (7 atoms, 1,521 three-phonon q-points): 10 min on 16 vCPUs (AMD EPYC).", "Together these used 15 vCPU-hours."]}}